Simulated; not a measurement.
{"material": "amorphous Ti₀.₈Nd₀.₂O₁.₉ on GaN", "family": "amorphous insulators on GaN and silicon carbide", "design": {"channel": "GaN", "host": "Ti", "guest": "Nd", "share": 0.2, "nitrogen": 0}, "what": "one cell of amorphous Ti₀.₈Nd₀.₂O₁.₉", "formula": "Nd8Ti32O76", "method": "Quenched from the melt with the learned potential PET-MAD, which also gave the vibrations, and relaxed with its cell in r²SCAN (our DFT code). The gap with vibrations is from one snapshot, so its difference from the gap at rest is noisy. A gap is at Γ. It passes over one filled level for every 20 anions, and up to as many empty ones that are spread over fewer than ten atoms. The number of empty levels that are passed over is 0 in r²SCAN, 0 in HSE06, and in dielectric-dependent PBE0 0 at rest and 4 in the snapshot. So those four gaps may not all end on the same level. With no empty level passed over in each, and the same filled ones, the gaps would be 3.30, 4.49, 5.05 and 4.71 eV. Our DFT code is version 0.2.0, and VASP is version 6.6.1, in our patched build r10. PET-MAD gives forces in two ways, as the gradient of its energy and by a quicker direct prediction, which needn't agree with it. This cell was quenched with the gradient, and the glasses in the method's own check against measurements with the direct forces. The optical permittivity is from r²SCAN in VASP.", "check_against_measurements": {"summary": "Barriers for holes were compared with 18 photoemission values from three groups, mostly of simple oxides on GaN. A change of insulator within one group's values was 0.63 eV off, against 1.03 eV for predicting no change, but among the metal oxides alone it was hardly better than predicting no change. Barriers for electrons failed the same check (1.6 eV off, no better than no change), and oxynitrides, the interface's own dipole and the other properties are unchecked.", "properties": {"barrier for holes": {"bar": "missed, with an error in a change of 0.63 eV, where 0.5 was allowed and predicting no change gives 1.03", "least_change_taken_as_resolved": "0.65 eV"}}, "failed": {"barrier for electrons": "an error in a change of 1.63 eV, against a bar of 0.50 and 1.60 for predicting no change"}}, "known_limit": "Against 12 measured cases on GaN and SiC, ten of this method's conduction edges were within about 0.8 eV, as often high as low. MgO's was about 3 eV too low, and that of an oxide of Al and Ti 1.5 eV too high. So a change in the barrier for electrons between insulators was no better than predicting none. Where our DFT code holds a lanthanide's 4f shell in the core, it uses pslibrary's PAW files with an added f projector. That projector was set by agreement with VASP, so a repeat in VASP isn't wholly independent.", "caveats": ["The learned potential treated Nd as La. DFT has Nd with its 4f shell in the core, so the edges leave out any 4f levels.", "By our own rule, a cell is partly crystallised if its cations' strongest Bragg peak is over half a perfect crystal's. Glassy ones have 0.15 to 0.4 of it, and some lie between.", "The hybrid's gaps of these glasses can miss those of real films by about 2 eV either way. Silica's is 9.9 eV against a measured 8.9 (Afanas'ev and Stesmans, 2000), and MgO's barriers on GaN are 2.3 eV for holes and 0.1 for electrons, against a measured 1.2 and 2.8 (Supardan and colleagues, 2019)."], "quench_ps": 13.8, "partly_crystallised": false, "density_g_cm3": 3.984, "optical_permittivity_zz": 4.368, "gap_ev": {"r2scan": 3.3, "hse06": 4.486, "dielectric_dependent_pbe0": 5.05, "dielectric_dependent_pbe0_with_vibrations": 4.877}, "cations": {"Nd": {"anions_around": 7.75, "median_bond_angstrom": 2.5}, "Ti": {"anions_around": 5.156, "median_bond_angstrom": 1.893}}, "largest_force_left_ev_angstrom": 0.022, "structure_from_learned_potential": {"lattice_angstrom": [[11.849, 0.0, 0.0], [0.0, 11.849, 0.0], [0.0, 0.0, 11.849]], "sites_fractional": [["O", 0.8026, 0.2428, 0.5242], ["Ti", 0.4421, 0.3798, 0.3275], ["O", 0.4366, 0.2534, 0.2479], ["Ti", 0.7936, 0.2448, 0.6951], ["Ti", 0.4483, 0.8709, 0.2867], ["O", 0.4827, 0.4573, 0.986], ["O", 0.0952, 0.8355, 0.4609], ["Ti", 0.0075, 0.3913, 0.647], ["Nd", 0.1853, 0.1616, 0.7065], ["O", 0.4665, 0.8801, 0.1337], ["O", 0.7434, 0.0334, 0.3884], ["O", 0.8785, 0.4655, 0.6051], ["O", 0.1892, 0.5451, 0.5659], ["O", 0.8036, 0.7987, 0.4263], ["Ti", 0.4736, 0.1074, 0.917], ["O", 0.944, 0.6974, 0.2102], ["O", 0.9176, 0.865, 0.6182], ["Ti", 0.6246, 0.8825, 0.0675], ["O", 0.8156, 0.2551, 0.0011], ["O", 0.1885, 0.7644, 0.1936], ["O", 0.6331, 0.2397, 0.6373], ["Ti", 0.7655, 0.5348, 0.6867], ["O", 0.318, 0.1096, 0.928], ["Ti", 0.0419, 0.9053, 0.7173], ["O", 0.8989, 0.0798, 0.1175], ["O", 0.0539, 0.4771, 0.782], ["Ti", 0.7926, 0.0756, 0.2355], ["Nd", 0.2053, 0.6184, 0.745], ["O", 0.3385, 0.499, 0.2878], ["Ti", 0.5089, 0.5528, 0.6788], ["O", 0.238, 0.6703, 0.3789], ["Nd", 0.3725, 0.1304, 0.4205], ["Ti", 0.2116, 0.004, 0.9599], ["O", 0.1009, 0.9608, 0.2858], ["O", 0.1548, 0.3336, 0.6185], ["Ti", 0.6508, 0.3326, 0.5111], ["O", 0.8817, 0.9243, 0.2553], ["O", 0.5543, 0.7693, 0.975], ["O", 0.3899, 0.5084, 0.7677], ["O", 0.8702, 0.6238, 0.7624], ["Ti", 0.3727, 0.5333, 0.9325], ["O", 0.5603, 0.8436, 0.3926], ["Ti", 0.8224, 0.8188, 0.8841], ["O", 0.6966, 0.8, 0.182], ["Ti", 0.0153, 0.9734, 0.1586], ["O", 0.0707, 0.0246, 0.6224], ["Ti", 0.5664, 0.1482, 0.1905], ["Ti", 0.0931, 0.3937, 0.9222], ["O", 0.6648, 0.0226, 0.1543], ["O", 0.6956, 0.2108, 0.2364], ["O", 0.1348, 0.5591, 0.1802], ["O", 0.9567, 0.2589, 0.698], ["Ti", 0.9368, 0.5948, 0.898], ["Ti", 0.6196, 0.9779, 0.4521], ["O", 0.1774, 0.1613, 0.4655], ["O", 0.8492, 0.6909, 0.9728], ["O", 0.7624, 0.377, 0.7679], ["O", 0.1102, 0.0586, 0.0606], ["O", 0.5084, 0.0391, 0.3051], ["Ti", 0.0619, 0.7078, 0.1129], ["O", 0.1345, 0.7902, 0.7201], ["O", 0.6229, 0.469, 0.5762], ["O", 0.7452, 0.6123, 0.2993], ["O", 0.9104, 0.1627, 0.3298], ["O", 0.0465, 0.3517, 0.0781], ["O", 0.003, 0.3492, 0.4727], ["O", 0.5166, 0.2261, 0.8214], ["O", 0.3112, 0.3637, 0.4405], ["O", 0.5672, 0.4727, 0.2932], ["Ti", 0.8712, 0.3671, 0.0757], ["Ti", 0.0645, 0.4259, 0.2127], ["Ti", 0.8799, 0.2943, 0.3979], ["O", 0.142, 0.3416, 0.3022], ["O", 0.0709, 0.6434, 0.9621], ["O", 0.7527, 0.9113, 0.9772], ["O", 0.626, 0.544, 0.7798], ["O", 0.7301, 0.6538, 0.5833], ["O", 0.0225, 0.8524, 0.0678], ["Nd", 0.5855, 0.6492, 0.4282], ["Ti", 0.1617, 0.3071, 0.4601], ["Ti", 0.4989, 0.1523, 0.674], ["Ti", 0.3986, 0.7691, 0.0133], ["O", 0.7466, 0.3865, 0.3874], ["O", 0.5451, 0.9802, 0.9507], ["O", 0.3192, 0.9187, 0.3642], ["O", 0.3728, 0.6937, 0.8768], ["O", 0.0974, 0.2561, 0.8749], ["O", 0.2335, 0.4589, 0.9309], ["O", 0.7866, 0.1349, 0.7917], ["O", 0.4226, 0.717, 0.2795], ["O", 0.3642, 0.1911, 0.622], ["O", 0.734, 0.8067, 0.7601], ["O", 0.6652, 0.9032, 0.5822], ["Ti", 0.7206, 0.4723, 0.2563], ["Nd", 0.5445, 0.8448, 0.7781], ["Nd", 0.6329, 0.3561, 0.9216], ["Ti", 0.2894, 0.5371, 0.4571], ["O", 0.1266, 0.0087, 0.8323], ["O", 0.5359, 0.1889, 0.0437], ["O", 0.5004, 0.6994, 0.6525], ["O", 0.9045, 0.401, 0.2414], ["O", 0.4669, 0.0276, 0.7572], ["O", 0.7348, 0.4418, 0.1016], ["O", 0.9206, 0.4522, 0.9528], ["Ti", 0.7814, 0.8009, 0.5907], ["Nd", 0.9687, 0.9835, 0.4504], ["O", 0.5227, 0.2967, 0.441], ["O", 0.3517, 0.6329, 0.0767], ["Nd", 0.9324, 0.1057, 0.9208], ["Ti", 0.1859, 0.8321, 0.349], ["Ti", 0.8183, 0.7722, 0.2717], ["Ti", 0.2914, 0.6331, 0.2286], ["O", 0.4277, 0.5529, 0.5125], ["O", 0.5232, 0.068, 0.5323], ["O", 0.9377, 0.9095, 0.8411], ["O", 0.2885, 0.8739, 0.9841]]}, "structure_after_r2scan": {"lattice_angstrom": [[11.926, 0.157, -0.099], [0.157, 11.596, -0.3], [-0.099, -0.3, 11.769]], "sites_fractional": [["O", 0.8009, 0.2136, 0.5408], ["Ti", 0.446, 0.3832, 0.3325], ["O", 0.4496, 0.248, 0.2462], ["Ti", 0.7819, 0.2696, 0.7179], ["Ti", 0.4515, 0.8694, 0.2847], ["O", 0.4984, 0.4475, 0.9624], ["O", 0.105, 0.8305, 0.4606], ["Ti", 0.9946, 0.3785, 0.6658], ["Nd", 0.1925, 0.1636, 0.7231], ["O", 0.4738, 0.8702, 0.1314], ["O", 0.7509, 0.0247, 0.3882], ["O", 0.8451, 0.4171, 0.6318], ["O", 0.2008, 0.5517, 0.5663], ["O", 0.8416, 0.7925, 0.4237], ["Ti", 0.4669, 0.0797, 0.902], ["O", 0.975, 0.6617, 0.2115], ["O", 0.9164, 0.8777, 0.6199], ["Ti", 0.6298, 0.8434, 0.0727], ["O", 0.8367, 0.2723, 0.0279], ["O", 0.2088, 0.7704, 0.1884], ["O", 0.6309, 0.2455, 0.6487], ["Ti", 0.7391, 0.5374, 0.6901], ["O", 0.3133, 0.1101, 0.9072], ["Ti", 0.0337, 0.9203, 0.722], ["O", 0.8896, 0.0639, 0.1086], ["O", 0.0501, 0.4857, 0.7875], ["Ti", 0.791, 0.0609, 0.2312], ["Nd", 0.2017, 0.6184, 0.7519], ["O", 0.3473, 0.4862, 0.2637], ["Ti", 0.4876, 0.5516, 0.6493], ["O", 0.2439, 0.6678, 0.3663], ["Nd", 0.3716, 0.1382, 0.4271], ["Ti", 0.2076, 0.0129, 0.9646], ["O", 0.1026, 0.9602, 0.2895], ["O", 0.1495, 0.3315, 0.6337], ["Ti", 0.6496, 0.3214, 0.5132], ["O", 0.8913, 0.9086, 0.2512], ["O", 0.5615, 0.7414, 0.9734], ["O", 0.385, 0.5086, 0.7491], ["O", 0.8613, 0.613, 0.7478], ["Ti", 0.3927, 0.5369, 0.9195], ["O", 0.5789, 0.8367, 0.3668], ["Ti", 0.8122, 0.8608, 0.8765], ["O", 0.7305, 0.7679, 0.161], ["Ti", 0.0177, 0.9777, 0.1601], ["O", 0.0811, 0.0275, 0.6251], ["Ti", 0.5622, 0.129, 0.1922], ["Ti", 0.1054, 0.426, 0.9403], ["O", 0.6652, 0.9923, 0.1667], ["O", 0.6919, 0.1966, 0.2263], ["O", 0.1644, 0.5662, 0.1585], ["O", 0.9529, 0.2527, 0.7335], ["Ti", 0.9367, 0.6112, 0.8823], ["Ti", 0.6252, 0.9743, 0.4433], ["O", 0.1737, 0.169, 0.4508], ["O", 0.8648, 0.7341, 0.9486], ["O", 0.7227, 0.398, 0.7967], ["O", 0.1088, 0.0725, 0.0693], ["O", 0.5067, 0.0342, 0.3088], ["Ti", 0.0879, 0.7083, 0.104], ["O", 0.1091, 0.79, 0.7426], ["O", 0.6168, 0.4662, 0.5756], ["O", 0.7474, 0.6156, 0.3148], ["O", 0.9139, 0.1476, 0.3319], ["O", 0.0435, 0.4025, 0.0942], ["O", 0.9954, 0.3402, 0.4936], ["O", 0.5056, 0.2142, 0.829], ["O", 0.3054, 0.3466, 0.4279], ["O", 0.5757, 0.4672, 0.3087], ["Ti", 0.8746, 0.4064, 0.0832], ["Ti", 0.0513, 0.4966, 0.234], ["Ti", 0.8749, 0.269, 0.4251], ["O", 0.127, 0.4478, 0.3551], ["O", 0.0809, 0.6358, 0.9566], ["O", 0.6945, 0.9197, 0.9539], ["O", 0.6042, 0.5945, 0.7551], ["O", 0.7332, 0.646, 0.5678], ["O", 0.0291, 0.8502, 0.0705], ["Nd", 0.5733, 0.6476, 0.4257], ["Ti", 0.1572, 0.3162, 0.4733], ["Ti", 0.508, 0.1452, 0.6771], ["Ti", 0.3949, 0.7915, 0.9896], ["O", 0.7511, 0.3642, 0.3942], ["O", 0.453, 0.9214, 0.9194], ["O", 0.327, 0.9215, 0.3715], ["O", 0.3726, 0.7016, 0.8563], ["O", 0.1077, 0.2805, 0.8958], ["O", 0.2481, 0.4744, 0.9208], ["O", 0.7692, 0.1767, 0.8301], ["O", 0.4324, 0.7096, 0.2814], ["O", 0.3622, 0.1668, 0.6315], ["O", 0.7448, 0.8093, 0.7482], ["O", 0.6675, 0.883, 0.5619], ["Ti", 0.7297, 0.4696, 0.2697], ["Nd", 0.5517, 0.8055, 0.7741], ["Nd", 0.642, 0.31, 0.9517], ["Ti", 0.2696, 0.5318, 0.4376], ["O", 0.1171, 0.0238, 0.8416], ["O", 0.5384, 0.1405, 0.0359], ["O", 0.477, 0.6998, 0.6124], ["O", 0.8983, 0.4361, 0.2466], ["O", 0.5172, 0.0119, 0.7517], ["O", 0.7228, 0.4489, 0.1138], ["O", 0.9033, 0.4846, 0.9536], ["Ti", 0.79, 0.7921, 0.5816], ["Nd", 0.9673, 0.9706, 0.4496], ["O", 0.521, 0.2862, 0.4491], ["O", 0.3675, 0.6412, 0.0602], ["Nd", 0.95, 0.1424, 0.9277], ["Ti", 0.1954, 0.835, 0.3497], ["Ti", 0.8419, 0.7536, 0.2696], ["Ti", 0.313, 0.629, 0.2091], ["O", 0.4241, 0.5239, 0.4796], ["O", 0.5325, 0.0689, 0.5288], ["O", 0.9181, 0.9609, 0.8384], ["O", 0.2564, 0.8702, 0.9956]]}, "run_times": ["r²SCAN and HSE06 on the channel's crystal in our DFT code (4 atoms): 11 s on 16 vCPUs (Intel Xeon).", "melt and quench of the insulator on the channel with PET-MAD, 10 runs (293 atoms): 988 to 1,853 s each on 16 vCPUs (AMD EPYC, Intel Xeon).", "r²SCAN relaxation of the stack in our DFT code, 10 runs (383 atoms): 652 to 1,441 s each on 16 vCPUs (AMD EPYC, Intel Xeon).", "melt, quench and vibrations of the glass with PET-MAD, on its energy's gradient, 6 runs (116 atoms): 3,270 to 3,485 s each on 4 vCPUs (AMD EPYC).", "r²SCAN relaxation of the glass in our DFT code, 6 runs (116 atoms): 175 to 533 s each on 16 vCPUs (AMD EPYC).", "levels of the glass in our DFT code, once with HSE06 and twice with dielectric-dependent PBE0, 6 runs (116 atoms): 353 to 684 s each on 16 vCPUs (AMD EPYC, Intel Xeon)."]}